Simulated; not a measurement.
{"formula": "RbNdIn2I6", "space_group": "R3", "property": "relaxed structure and formation energy", "method": {"name": "r²SCAN+rVV10", "program": "our DFT code"}, "notes": ["A learned potential took the relaxation's first steps, and DFT finished it. No distortion of lower symmetry was looked for, except any that an order of spins or orbitals brings, so the crystal may be unstable against one.", "The hull is built from a list of measured and predicted phases of these elements, in the same method. Most of those were relaxed by a learned potential and then loosely by DFT, which in a few left the potential's cell as it was.", "A label such as In1 counts that element's sites, in the structure's order.", "Our list of phases has no other structure of this formula, so none was compared.", "Nd is calculated as trivalent, with its 4f electrons held in the core, so their moment and levels are left out. Its PAW file is pslibrary's, regenerated with an added f projector that was set by agreement with VASP.", "Holding 4f in the core leaves false steps in formation energy from one lanthanide to the next. The energy above the hull mostly cancels these steps. A frozen 4f shell overstates the lanthanides' contraction. In our r²SCAN tests against measured cells, insulators' volumes were typically 2% too large with Pr or Nd and 1 to 2% too small with Dy to Tm, against 0.5% too large with Y, La or Lu.", "The gap in r²SCAN+rVV10 is usually too narrow, but the 4f levels that are left out, above all Pr's and Tb's, can really lie inside a wide gap, and make the real one narrower still."], "caution": "Some of these results are doubtful; see the notes after them.", "structure": {"cell": {"a": 8.675, "c": 21.574}, "sites": [["Rb", "3a", 0, 0, 0], ["Nd", "3a", 0, 0, 0.479], ["In", "3a", 0, 0, 0.2757], ["In", "3a", 0, 0, 0.7963], ["I", "9b", 0.0146, 0.3885, 0.2236], ["I", "9b", 0.0329, 0.7372, 0.3864]], "relaxed_in": "r²SCAN+rVV10", "before_relaxation": {"source": "a calculated one from the Alexandria database", "space_group": "R3", "cell": {"a": 8.717, "c": 23.108}, "sites": [["Rb", "3a", 0, 0, 0], ["Nd", "3a", 0, 0, 0.4887], ["In", "3a", 0, 0, 0.2962], ["In", "3a", 0, 0, 0.8065], ["I", "9b", 0.0191, 0.3756, 0.2274], ["I", "9b", 0.0225, 0.7301, 0.402]]}}, "values": {"formation_energy_eV_per_atom": -1.155, "energy_above_hull_meV_per_atom": 78, "band_gap_eV": 2.43, "gap_is_direct": false, "least_direct_gap_eV": 2.52, "density_g_per_cm3": 4.33, "volume_Å3_per_atom": 46.86, "magnetic_order_without_4f_moments": "none", "dimensions_of_bonding": 3, "is_polar": true, "nearest_neighbours_Å": {"Nd–I": 3.1, "In–I": 3.39, "Rb–I": 3.54}, "neighbours": {"Rb": "6 I (3 at 3.54 and 3 at 3.67 Å) [RbI₆ octahedron, angles 79 to 110°]", "Nd": "6 I (3 at 3.10 and 3 at 3.15 Å) [NdI₆ octahedron, angles 84 to 99°]", "In1": "6 I (3 at 3.41 and 3 at 3.49 Å) [InI₆ octahedron, angles 76 to 110°]", "In2": "6 I (3 at 3.39 and 3 at 3.46 Å) [InI₆ octahedron, angles 76 to 98°]", "I1": "1 Nd at 3.10 Å, 2 In at 3.46 and 3.49 Å and 1 Rb at 3.67 Å", "I2": "1 Nd at 3.15 Å, 2 In at 3.39 and 3.41 Å and 1 Rb at 3.54 Å"}, "lowest_mixture_of_other_formulas": [{"formula": "NdIn2I5", "space_group": "Pnma", "share_of_atoms": 0.4, "formation_energy_eV_per_atom": -1.095, "structure_is_from": "Alexandria"}, {"formula": "Rb2NdI5", "space_group": "Pnma", "share_of_atoms": 0.4, "formation_energy_eV_per_atom": -1.727, "structure_is_from": "the Materials Project"}, {"formula": "InI", "space_group": "Cmcm", "share_of_atoms": 0.2, "formation_energy_eV_per_atom": -0.522, "structure_is_from": "the Materials Project"}], "energy_above_that_mixture_meV_per_atom": 78}, "notes_on_the_results": {"notes": ["The crystal's relaxation moved far from the starting structure.", "Through its 6 I, Nd shares a face with 1 In, edges with 3 In, and corners with 3 In. Through its 6 I, In1 shares a face with 1 Nd, and corners with 3 Nd and 6 In (In–I–In 116 to 142°). Through its 6 I, In2 shares edges with 3 Nd, and corners with 6 In (In–I–In 116 to 142°). That count leaves out Rb.", "The formation energy is relative to bcc Rb, double hcp Nd, fcc In and solid I₂.", "No moments survive from a start with parallel spins.", "The band gap is indirect, from Γ to the zone-boundary point k = (0.5, 0, 0.5). The least direct gap lies at Γ. The calculation leaves out spin–orbit coupling, which may narrow its gap. In our tests on 207 iodides, it took 0.2 eV off the gap in the median, and up to 0.5. Here k is in the reciprocal axes of the conventional cell.", "A further run with spin–orbit coupling gave no result, since in it the electrons did not reach self-consistency."], "on_the_method": {"known_error": "On compounds with a large volume per atom in our tests, it missed measured formation enthalpies by 0.06 eV per atom and volumes by 1.7% on average. Its competing phases and elements may have used any of our builds. Put on one zero, their energies agreed within 0.13 meV per atom in nine of ten, but about one magnetic run in fifty ended in another state."}}, "run_times": {"relaxation_and_ground_state": ["The learned potential PET-OMat, first guess at the structure, which DFT may not use (10 atoms): 6 s on 4 vCPUs (Intel Xeon).", "Our DFT code, r²SCAN+rVV10 single point (10 atoms, 25 k-points, spin-polarised): 31 s on 4 vCPUs (Intel Xeon).", "Our DFT code, r²SCAN+rVV10 relaxation, 3 runs (10 atoms): from 8 s (3×3×3 k-mesh, 2 steps) to 25 s (25 k-points, 8 steps) on 16 vCPUs (Intel Xeon), summing to 49 s.", "Our DFT code, r²SCAN+rVV10 single point with band energies (10 atoms, 3×3×3 k-mesh, bands at 44 k-points): 15 s on 16 vCPUs (Intel Xeon).", "Our DFT code, r²SCAN+rVV10 single point with band energies (10 atoms, 3×3×3 k-mesh, bands at 25 k-points): 34 s on 4 vCPUs (Intel Xeon)."]}}